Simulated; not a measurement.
{"material": "Pnma NiSi(111) on P6/mmm TaB₂(10-12)", "family": "joints between two conductors", "design": {"substrate": "TaB2", "film": "NiSi", "fit": 1}, "method": "One abrupt interface between two stoichiometric slabs in vacuum, at 0 K, with the film strained to the substrate. Indices are on the axes of each space group's standard setting. Each crystal was relaxed beforehand in r²SCAN+rVV10 in VASP. The learned potential PET-MAD ranked its faces and endings, and with D3 chose the arrangement, and but for magnetic metals and some other magnets set the film's thinning and inner displacements and each slab's far face, which DFT holds as they are. r²SCAN+rVV10 in our DFT code (PAW, 480 eV, dipole correction) relaxed up to 6 Å on each side of the interface, and the same atoms of each slab alone, for up to three pairs of endings. The values are those of the pair with the highest work of separation less the cost of its two cuts, which is the potential's less what the bare slabs gain in DFT.", "check_against_measurements": {"summary": "The works were compared with published values for 30 pairs. The 6 pairs of solid elements, whose values rest on estimated surface energies, were 0.27 J/m² off (root mean square), but the 24 of a metal on a carbide, nitride or boride, mostly measured as liquid drops and then raised by 28% (the median by which the solid metals' calculated surface energies exceed their liquids' measured surface tensions), were 1.3 J/m² too high on average, and their differences hardly beat predicting none (1.15 against 1.26 J/m²). The work functions of 41 faces, nearly all of elements, were 0.31 eV off, and 0.11 eV too low on average. Works between other compounds, and the distance, are unchecked. About a fifth of the library was added after this comparison: most of its magnets, ordered alloys and semimetals, every crystal of over 24 atoms, and those with Pr, Nd or a noble gas.", "properties": {"work of separation": {"bar": "missed, with an error in a change of 1.18 J/m², against a bar of 0.45 and 1.44 for predicting no change", "least_change_taken_as_resolved": "1.45 J/m²"}, "contact potential": {"bar": "missed, with an error in a change of 0.41 eV, against a bar of 0.30 and 0.82 for predicting no change", "least_change_taken_as_resolved": "0.45 eV"}}}, "warnings": ["Nothing tests how far the two crystals would react in time, or whether this interface could be grown. Other faces, endings or oxygen contents can give very different values."], "caution": "Some of these results are doubtful; see the notes after them.", "substrate": {"formula": "TaB2", "space_group": "P6/mmm", "lattice_lengths_A": [3.082, 3.082, 3.31], "face": "(10-12)", "cells_in_the_ending": 1, "outer_planes_before_relaxing": "Ta, B at 0.5 Å, B at 0.9 Å, Ta at 1.4 Å", "on_the_relaxed_bare_face": "each element's outermost atom lies at a depth of 0.0 Å for Ta and 0.1 Å for B", "bare_work_function_eV": 4.14}, "film": {"formula": "NiSi", "space_group": "Pnma", "lattice_lengths_A": [5.109, 3.329, 5.567], "face": "(111)", "cells_in_the_ending": 1, "outer_planes_before_relaxing": "Ni₂, NiSi at 1.1 Å, NiSi₂ at 1.4 Å, Si at 1.8 Å", "on_the_relaxed_bare_face": "each element's outermost atom lies at a depth of 0.0 Å for Ni and 0.7 Å for Si", "note": "The lattice lengths are the unstrained crystal's, and the bare levels the strained film's.", "bare_work_function_eV": 4.51}, "fit": "2 cells of NiSi(111) on 4 of TaB₂(10-12), with [1-10] along [1-210], in 77.4 Å² and 176 atoms; the film is strained by +3.4% and −1.4% in the plane and −0.4% along its normal", "values": {"work_of_separation_J_per_m2": 4.11, "shortest_distance_across_A": 1.97, "contact_potential_eV": 0.38}, "standard_errors": {"work_of_separation_J_per_m2": 0.1, "contact_potential_eV": 0.14, "shortest_distance_across_A": 0.01}, "definitions": {"work_of_separation_J_per_m2": "The energy to part the interface into two relaxed slabs, with the film still strained.", "shortest_distance_across_A": "The shortest distance between an atom of the substrate and one of the film.", "contact_potential_eV": "The film's work function less the substrate's, on the bare faces that join.", "standard_errors": "Rough allowances for tied endings, a field in a slab, charge in r²SCAN's bands or a semimetal's gap on the k-mesh. They aren't statistical, and leave out the method's own error."}, "search": ["the learned potential PET-MAD, with D3's dispersion, relaxed 96 placings of 6 pairs of endings, and has a work of separation of 4.34 J/m² for this one", "TaB₂ ends, before relaxing and in one cell of its face, in Ta, B at 0.5 Å, B at 0.9 Å, Ta at 1.4 Å", "NiSi ends, before relaxing and in one cell of its face, in Ni₂, NiSi at 1.1 Å, NiSi₂ at 1.4 Å, Si at 1.8 Å"], "other_endings": ["in the same DFT with NiSi ending in Ni, NiSi at 0.8 Å, NiSi₂ at 1.2 Å, Si at 1.5 Å (the cut goes through a plane of Ni₂, and leaves it partly filled, with Ni), which ranks 0.09 J/m² behind: contact potential +0.65 eV and work of separation 3.92 J/m², with a bare work function of 4.79 eV for NiSi and Ni–B nearest across (its joined cell's furthest atom, of Ni, moved 0.78 Å)", "in the same DFT with NiSi ending in NiSi, NiSi₂ at 0.4 Å, Si at 0.8 Å, Ni₂ at 1.6 Å, which ranks 0.55 J/m² behind: contact potential +0.65 eV and work of separation 3.56 J/m², with a bare work function of 4.79 eV for NiSi and Si–B nearest across (its joined cell's furthest atom, of Ni, moved 0.99 Å)", "another pair of endings ties with the first, in this ranking or in the potential's alone, so its values could have come first"], "bonding": "shortest distance across 1.97 Å (Ni–B, the film's atom first); contacts within 1.17 times their covalent radii and 0.7 Å of both atoms' shortest: Ni–B 9.0 per nm² at 1.97–2.23 Å, Si–B 1.3 per nm² at 2.25 Å, Ni–Ta 16.8 per nm² at 2.55–3.24 Å, Si–Ta 11.6 per nm² at 2.56–3.18 Å", "structure": {"cell_A": [[-6.164, 0.0, 0.0], [-3.082, -12.562, 0.0], [0.0, 0.0, 35.84]], "symbols": "B B Ta B B Ta B B Ta B B Ta B B Ta B B Ta B B Ta B B Ta B B Ta B B Ta B B Ta B B Ta B B Ta B B Ta B B Ta B B Ta B B Ta B B Ta B B Ta B B Ta B B Ta B B Ta B B Ta B B Ta B B Ta B B Ta B B Ta B B Ta B B Ta B B Ta B B Ta B B Ta Si Ni Si Si Ni Si Ni Ni Si Ni Si Si Ni Si Ni Ni Si Ni Si Si Ni Si Ni Ni Si Ni Si Si Ni Si Ni Ni Si Ni Si Si Ni Si Ni Ni Si Ni Si Si Ni Si Ni Ni Si Ni Si Si Ni Si Ni Ni Si Ni Si Si Ni Si Ni Ni Si Ni Si Si Ni Si Ni Ni Si Ni Si Si Ni Si Ni Ni", "substrate_atoms": 96, "positions_from_the_learned_potential_A": [[-3.08, -1.83, 6.58], [-4.62, -1.04, 6.84], [-4.62, -3.31, 7.41], [-4.62, -5.76, 7.64], [-6.16, -5.01, 8.09], [-3.08, -1.07, 8.77], [-3.08, -3.49, 9.2], [-4.62, -2.7, 9.66], [-4.62, -5.08, 10.09], [-4.62, -1.17, 10.59], [-6.16, -0.4, 11.05], [-3.08, -2.79, 11.51], [-3.08, -5.18, 11.97], [-4.62, -4.43, 12.43], [-4.63, -0.54, 12.92], [-4.62, -2.92, 13.38], [-6.17, -2.16, 13.85], [-3.08, -4.55, 14.29], [-3.09, -0.64, 14.78], [-4.62, -6.15, 15.26], [-4.63, -2.26, 15.68], [-4.6, -4.58, 16.27], [-6.13, -3.85, 16.61], [-6.17, -6.15, 16.98], [-6.16, -1.83, 6.58], [-1.54, -1.04, 6.84], [-1.54, -3.31, 7.41], [-1.54, -5.76, 7.64], [-3.08, -5.01, 8.09], [-6.16, -1.07, 8.77], [-6.16, -3.49, 9.2], [-1.54, -2.7, 9.66], [-1.54, -5.08, 10.09], [-1.54, -1.17, 10.59], [-3.08, -0.4, 11.05], [-6.16, -2.79, 11.51], [-6.16, -5.18, 11.97], [-1.54, -4.43, 12.44], [-1.54, -0.53, 12.91], [-1.54, -2.92, 13.38], [-3.08, -2.16, 13.84], [-6.15, -4.55, 14.3], [-6.16, -0.64, 14.77], [-1.54, -6.16, 15.24], [-1.56, -2.25, 15.69], [-1.54, -4.6, 16.08], [-3.08, -3.83, 16.57], [-3.06, -6.12, 17.05], [-3.08, -8.11, 6.58], [-4.62, -7.33, 6.84], [-4.62, -9.59, 7.41], [-4.62, -12.04, 7.64], [-6.16, -11.3, 8.09], [-3.08, -7.35, 8.77], [-3.08, -9.77, 9.2], [-4.62, -8.99, 9.66], [-4.62, -11.36, 10.09], [-4.62, -7.45, 10.59], [-6.16, -6.68, 11.05], [-3.08, -9.07, 11.51], [-3.08, -11.46, 11.98], [-4.63, -10.71, 12.45], [-4.62, -6.83, 12.92], [-4.62, -9.2, 13.4], [-6.17, -8.44, 13.86], [-3.08, -10.83, 14.32], [-3.08, -6.92, 14.81], [-4.63, -12.44, 15.22], [-4.62, -8.55, 15.69], [-4.63, -10.9, 16.12], [-6.18, -10.14, 16.74], [-6.16, -12.45, 16.98], [-6.16, -8.11, 6.58], [-7.7, -7.33, 6.84], [-7.7, -9.59, 7.41], [-7.7, -12.04, 7.64], [-3.08, -11.3, 8.09], [-6.16, -7.35, 8.77], [-6.16, -9.77, 9.2], [-7.71, -8.99, 9.66], [-7.7, -11.36, 10.09], [-7.7, -7.45, 10.59], [-3.08, -6.68, 11.05], [-6.16, -9.07, 11.51], [-6.17, -11.46, 11.98], [-7.71, -10.71, 12.45], [-7.7, -6.82, 12.92], [-7.71, -9.2, 13.41], [-3.08, -8.44, 13.87], [-6.18, -10.81, 14.33], [-6.16, -6.93, 14.8], [-7.71, -12.43, 15.25], [-7.7, -8.54, 15.77], [-7.72, -10.89, 16.27], [-3.08, -10.16, 16.67], [-0.01, -0.01, 17.01], [-6.13, -10.96, 29.26], [-4.61, -0.03, 29.08], [-4.48, -7.88, 29.12], [-0.58, -0.96, 29.11], [-6.69, -8.81, 28.84], [-8.47, -10.34, 28.77], [-4.46, -9.93, 28.02], [-5.28, -12.42, 27.67], [-7.52, -11.98, 26.94], [-6.06, -1.04, 26.81], [-6.1, -9.05, 26.62], [-3.67, -8.16, 26.65], [-8.33, -9.84, 26.44], [-3.81, -11.43, 26.29], [-6.04, -11.06, 25.5], [-3.79, -0.99, 25.28], [-6.05, -0.64, 24.56], [-3.07, -8.49, 24.34], [-7.75, -10.25, 24.21], [-5.31, -9.27, 24.14], [-3.83, -11.03, 24.01], [-2.39, -0.04, 23.79], [-7.72, -12.24, 23.06], [-7.03, -8.48, 22.87], [-3.1, -8.11, 22.12], [-4.71, -9.69, 21.92], [-3.23, -11.41, 21.7], [-6.97, -10.46, 21.7], [-5.48, -12.17, 21.59], [-5.53, -7.53, 21.47], [-6.33, -0.84, 20.53], [-2.39, -9.52, 20.32], [-4.71, -9.15, 19.73], [-6.47, -10.68, 19.46], [-4.99, -12.38, 19.39], [-8.61, -11.53, 19.28], [-5.56, -7.12, 19.25], [-7.11, -8.62, 18.45], [-3.23, -8.5, 18.09], [-4.47, -10.59, 18.08], [-4.59, -4.68, 29.26], [-6.15, -6.31, 29.08], [-2.94, -1.6, 29.12], [-2.12, -7.24, 29.11], [-5.14, -2.53, 28.84], [-6.93, -4.05, 28.77], [-2.92, -3.64, 28.02], [-3.74, -6.13, 27.67], [-5.98, -5.7, 26.94], [-7.6, -7.32, 26.81], [-4.56, -2.77, 26.62], [-2.13, -1.88, 26.65], [-6.78, -3.56, 26.44], [-2.27, -5.15, 26.29], [-4.5, -4.78, 25.5], [-5.33, -7.27, 25.28], [-7.6, -6.92, 24.56], [-1.53, -2.21, 24.34], [-6.21, -3.97, 24.21], [-3.77, -2.99, 24.14], [-2.29, -4.75, 24.01], [-3.93, -6.32, 23.79], [-6.22, -5.94, 23.05], [-5.48, -2.18, 22.79], [-1.58, -1.82, 22.02], [-3.25, -3.37, 21.83], [-1.71, -5.02, 21.75], [-5.45, -4.16, 21.58], [-3.95, -5.89, 21.61], [-4.07, -1.22, 21.27], [-7.74, -7.09, 20.89], [-0.99, -3.37, 20.28], [-3.3, -3.07, 19.45], [-4.88, -4.7, 19.35], [-3.37, -6.68, 19.53], [-7.21, -5.57, 19.34], [-4.24, -0.92, 18.98], [-5.82, -2.55, 18.36], [-1.78, -1.71, 18.4], [-1.58, -3.98, 17.95]], "relaxed_positions_A": [[-3.08, -1.83, 6.58], [-4.62, -1.04, 6.84], [-4.62, -3.31, 7.41], [-4.62, -5.76, 7.64], [-6.16, -5.01, 8.09], [-3.08, -1.07, 8.77], [-3.08, -3.49, 9.2], [-4.62, -2.7, 9.66], [-4.62, -5.08, 10.09], [-4.62, -1.17, 10.59], [-6.16, -0.4, 11.05], [-3.08, -2.79, 11.51], [-3.08, -5.17, 11.97], [-4.62, -4.42, 12.43], [-4.63, -0.52, 12.92], [-4.62, -2.89, 13.37], [-6.16, -2.14, 13.85], [-3.08, -4.52, 14.27], [-3.09, -0.6, 14.79], [-4.61, -6.12, 15.27], [-4.63, -2.24, 15.65], [-4.6, -4.52, 16.28], [-6.13, -3.8, 16.63], [-6.16, -6.1, 17.0], [-6.16, -1.83, 6.58], [-1.54, -1.04, 6.84], [-1.54, -3.31, 7.41], [-1.54, -5.76, 7.64], [-3.08, -5.01, 8.09], [-6.16, -1.07, 8.77], [-6.16, -3.49, 9.2], [-1.54, -2.7, 9.66], [-1.54, -5.08, 10.09], [-1.54, -1.17, 10.59], [-3.08, -0.4, 11.05], [-6.16, -2.79, 11.51], [-6.16, -5.17, 11.97], [-1.53, -4.42, 12.44], [-1.54, -0.52, 12.91], [-1.54, -2.89, 13.37], [-3.07, -2.14, 13.85], [-6.15, -4.51, 14.28], [-6.17, -0.61, 14.78], [-1.54, -6.13, 15.26], [-1.55, -2.21, 15.66], [-1.53, -4.55, 16.09], [-3.06, -3.78, 16.59], [-3.08, -6.06, 17.06], [-3.08, -8.11, 6.58], [-4.62, -7.33, 6.84], [-4.62, -9.59, 7.41], [-4.62, -12.04, 7.64], [-6.16, -11.3, 8.09], [-3.08, -7.35, 8.77], [-3.08, -9.77, 9.2], [-4.62, -8.99, 9.66], [-4.62, -11.36, 10.09], [-4.62, -7.45, 10.59], [-6.16, -6.68, 11.05], [-3.08, -9.07, 11.51], [-3.08, -11.44, 11.98], [-4.62, -10.69, 12.45], [-4.62, -6.8, 12.93], [-4.62, -9.17, 13.4], [-6.17, -8.42, 13.88], [-3.08, -10.8, 14.31], [-3.08, -6.88, 14.82], [-4.63, -12.41, 15.23], [-4.6, -8.52, 15.69], [-4.63, -10.86, 16.14], [-6.18, -10.12, 16.74], [-6.16, -12.41, 17.0], [-6.16, -8.11, 6.58], [-7.7, -7.33, 6.84], [-7.7, -9.59, 7.41], [-7.7, -12.04, 7.64], [-3.08, -11.3, 8.09], [-6.16, -7.35, 8.77], [-6.16, -9.77, 9.2], [-7.71, -8.99, 9.66], [-7.7, -11.36, 10.09], [-7.7, -7.45, 10.59], [-3.08, -6.68, 11.05], [-6.16, -9.07, 11.51], [-6.16, -11.44, 11.98], [-7.71, -10.7, 12.44], [-7.7, -6.82, 12.92], [-7.71, -9.17, 13.4], [-3.09, -8.43, 13.89], [-6.18, -10.78, 14.3], [-6.16, -6.9, 14.81], [-7.71, -12.4, 15.26], [-7.7, -8.5, 15.78], [-7.72, -10.85, 16.27], [-3.08, -10.12, 16.68], [0.0, 0.03, 17.02], [-6.14, -10.96, 29.3], [-4.61, -0.02, 29.12], [-4.48, -7.87, 29.17], [-0.58, -0.95, 29.15], [-6.69, -8.81, 28.88], [-8.48, -10.33, 28.82], [-4.47, -9.92, 28.07], [-5.29, -12.41, 27.71], [-7.53, -11.97, 26.98], [-6.07, -1.03, 26.85], [-6.11, -9.04, 26.67], [-3.67, -8.15, 26.69], [-8.33, -9.83, 26.48], [-3.82, -11.42, 26.33], [-6.05, -11.05, 25.54], [-3.8, -0.99, 25.32], [-6.06, -0.63, 24.6], [-3.08, -8.48, 24.39], [-7.76, -10.25, 24.26], [-5.32, -9.26, 24.18], [-3.84, -11.02, 24.05], [-2.4, -0.03, 23.83], [-7.73, -12.23, 23.11], [-7.04, -8.47, 22.91], [-3.12, -8.11, 22.16], [-4.74, -9.69, 21.97], [-3.24, -11.4, 21.74], [-6.98, -10.45, 21.75], [-5.49, -12.16, 21.62], [-5.55, -7.52, 21.49], [-6.35, -0.82, 20.55], [-2.41, -9.51, 20.37], [-4.7, -9.12, 19.76], [-6.48, -10.65, 19.5], [-5.03, -12.37, 19.4], [-8.61, -11.52, 19.32], [-5.54, -7.1, 19.27], [-7.12, -8.57, 18.49], [-3.22, -8.45, 18.11], [-4.47, -10.56, 18.11], [-4.6, -4.67, 29.3], [-6.15, -6.3, 29.12], [-2.94, -1.59, 29.17], [-2.12, -7.23, 29.15], [-5.15, -2.53, 28.88], [-6.94, -4.05, 28.82], [-2.93, -3.64, 28.07], [-3.75, -6.13, 27.71], [-5.99, -5.69, 26.98], [-7.61, -7.31, 26.85], [-4.57, -2.76, 26.67], [-2.13, -1.87, 26.69], [-6.79, -3.55, 26.48], [-2.28, -5.14, 26.33], [-4.51, -4.77, 25.54], [-5.34, -7.27, 25.32], [-7.6, -6.91, 24.6], [-1.54, -2.2, 24.39], [-6.22, -3.96, 24.26], [-3.78, -2.98, 24.18], [-2.3, -4.74, 24.05], [-3.94, -6.31, 23.83], [-6.22, -5.93, 23.09], [-5.48, -2.17, 22.82], [-1.59, -1.8, 22.06], [-3.27, -3.35, 21.86], [-1.72, -4.99, 21.78], [-5.45, -4.16, 21.62], [-3.95, -5.89, 21.65], [-4.09, -1.18, 21.3], [-7.77, -7.07, 20.92], [-1.0, -3.33, 20.34], [-3.28, -3.04, 19.45], [-4.87, -4.68, 19.38], [-3.35, -6.61, 19.54], [-7.16, -5.53, 19.4], [-4.25, -0.88, 19.03], [-5.82, -2.49, 18.44], [-1.79, -1.68, 18.39], [-1.55, -3.96, 17.97]], "largest_force_eV_per_A": 0.019}, "notes_on_the_results": {"warnings": ["The joined cell has rearranged, moving an atom of Ni in NiSi by 1.6 Å, and another search could end elsewhere."]}, "run_times": ["structure search with the learned potential PET-MAD and D3 (176 atoms): 684 s on 16 vCPUs (AMD EPYC).", "r²SCAN+rVV10 relaxation of a slab in our DFT code, 7 runs (80 to 176 atoms): 54 to 499 s each on 16 vCPUs (AMD EPYC, Intel Xeon).", "r²SCAN+rVV10 single point of a slab in our DFT code, 7 runs (80 to 176 atoms): 97 to 610 s each on 16 vCPUs (AMD EPYC, Intel Xeon)."]}